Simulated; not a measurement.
{"formula": "Cs2Na2ThO4", "space_group": "C2/m", "property": "electric field gradients and quadrupole couplings", "method": {"name": "r²SCAN", "program": "dft", "known_error": "In our tests on 74 crystals, 83 quadrupole couplings of various elements lay typically 10% from the measured ones, and within 25% four times in five, though small ones can be far off."}, "notes": ["The gradients are for atoms at rest. Vzz is the tensor's principal value of largest size. A coupling is the size of eQVzz/h, for the isotope's tabulated quadrupole moment Q (Stone, IAEA, INDC(NDS)-0833, 2021). A site's number counts its element's sites in the structure's order.", "Spin–orbit coupling is left out, which can move the gradients at and beside Th. In our tests it moved some heavy elements' by next to nothing, and Bi's in Bi₂Se₃ by over half.", "We haven't compared a gradient at Th with measurement, so the known error doesn't cover it.", "The remaining notes are on the crystal's structure and ground state.", "The gap in r²SCAN is typically 20 to 30% too narrow, by our tests.", "With spin–orbit coupling a gap in r²SCAN is usually too narrow, so it needn't be nearer the real one than the gap without."], "structure": {"cell": {"a": 13.729, "b": 3.803, "c": 9.569, "beta": 131.4}, "sites": [["Cs", "4i", 0.1627, 0, 0.7604], ["Na", "4i", 0.3474, 0, 0.6216], ["Th", "2a", 0, 0, 0], ["O", "4i", 0.199, 0, 0.2953], ["O", "4i", 0.4409, 0, 0.0847]], "relaxed_in": "r²SCAN", "starting_structure": "a calculated one from the Alexandria database"}, "values": {"sites": {"Cs": {"Vzz_1e21_V_per_m2": -15.8, "asymmetry": 0.68, "isotope": "133Cs", "quadrupole_coupling_size_MHz": 1.31, "highest_NQR_line_MHz": 0.268}, "Na": {"Vzz_1e21_V_per_m2": 1.73, "asymmetry": 0.63, "Vzz_axis": "along a", "isotope": "23Na", "quadrupole_coupling_size_MHz": 4.35, "highest_NQR_line_MHz": 2.31}, "Th": {"Vzz_1e21_V_per_m2": 53.2, "asymmetry": 0.15, "isotope": "229Th", "quadrupole_coupling_size_MHz": 3997, "highest_NQR_line_MHz": 1193}, "O1": {"Vzz_1e21_V_per_m2": 1.79, "asymmetry": 0.16, "isotope": "17O", "quadrupole_coupling_size_MHz": 1.11, "highest_NQR_line_MHz": 0.332}, "O2": {"Vzz_1e21_V_per_m2": 0.37, "asymmetry": 0.26, "isotope": "17O", "quadrupole_coupling_size_MHz": 0.232, "highest_NQR_line_MHz": 0.069}}}, "ground_state": {"method": "r²SCAN", "program": "dft", "energy_above_hull_meV_per_atom": 0, "magnetic_order": "none"}, "run_times": {"this_property": ["r²SCAN single point with electric field gradients (9 atoms, 240 k-points): 16 s on 4 vCPUs (Intel Xeon)."]}}